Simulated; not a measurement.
{"formula": "BiMnO3", "space_group": "C2/c", "property": "lattice thermal conductivity", "of": {"temperature_K": 300}, "method": {"name": "the phonons' Boltzmann equation with three-phonon, four-phonon and isotope scattering but none by spins, and wave-like tunnelling between branches, on forces from r²SCAN+U", "program": "The DFT code, phono3py 4.13 and FourPhonon 1.3, with our own scripts for the force constants", "known_error": "In our test of r²SCAN near 300 K on 44 crystals that are bonded in three dimensions, it lay typically 13% above single crystals' measured values and 50% above polycrystals', and one in ten was off by a factor of 2. None of those was a metal or a magnet, or held hydrogen."}, "notes": ["The crystal is taken as perfectly ordered, and any mixing of its elements on one kind of site, as in a solid solution, would usually lower the conductivity, and greatly if their masses differ widely.", "The conductivity is a mean over directions, for the perfect lattice as it is at 0 K, whether or not that survives to this temperature.", "The force constants were fitted to the forces in 70 randomly displaced supercells, with Born charges found by perturbation theory with PBEsol+U, on the crystal as relaxed in that, with a U of 3.9 eV on Mn.", "The forces are those of the ferromagnetic state that was calculated, at 0 K. Heat that the spins carry is left out, and so is their scattering of phonons. That scattering would lower the lattice's part, above all where the spins are disordered. In our test at 300 K, MnF₂, MnO and MnTe, and NiO and Fe₂O₃ with a U, came out at 0.7 to 1.4 times their measured conductivities, but Cr₂O₃ at 3.4 times.", "The strongest bonds set the cubic forces' share, which says little of a loosely held atom.", "The carriers' medians are weighted by the heat that each mode carries, and that of the free path needn't be the product of the other two. These medians follow whichever modes still carry the heat, so more scattering can raise them.", "Branches are counted from the lowest at each wavevector.", "The phonons' mesh has 350 wavevectors, and a listed mode's share of the heat is that of all its equivalent wavevectors together. The modes nearest Γ also stand for the longer waves that the mesh misses, so their shares, and those of the lowest frequencies, depend on the mesh.", "Tunnelling between branches is in the conductivity, and is left out of the shares of the heat and of the medians.", "An element's sites are numbered in the order in which the structure lists them.", "The heat capacity and the diffusivity too are the vibrations' alone.", "Wavevectors q are in the reciprocal axes of the conventional cell.", "The vibrations are calculated without spin–orbit coupling, which can shift them with such heavy atoms.", "The remaining notes are on the crystal's structure and ground state.", "In our tests on oxides, the gap in r²SCAN with a U missed measured ones by 0.5 eV on average, and was about as often too wide as too narrow.", "r²SCAN+U can choose the wrong magnetic order, or give one to a crystal that really has none."], "values": {"conductivity_W_per_m_K": 2.6, "conductivity_by_axis_W_per_m_K": {"a": 2.9, "b": 2.3, "c": 2.4}, "principal_conductivities_W_per_m_K": [2.3, 2.4, 3.0], "isotopically_pure_conductivity_W_per_m_K": 2.6, "conductivity_in_100_nm_grains_W_per_m_K": 2.0, "conductivity_by_axis_within_one_100_nm_grain_W_per_m_K": {"a": 2.1, "b": 1.9, "c": 1.9}, "frequency_below_which_heat_is_carried_in_100_nm_grains_cm-1": {"50%": 57, "90%": 266}, "percent_of_heat_by_the_lowest_three_branches_in_100_nm_grains": 50, "lattice_thermal_diffusivity_mm2_per_s": 0.94, "isochoric_heat_capacity_MJ_per_m3_K": 2.73, "heat_carriers": {"median_free_path_nm": 22, "median_speed_km_per_s": 2.1, "median_lifetime_ps": 8.9, "percent_of_heat_capacity_that_carries_half_the_heat": 0.59}, "frequency_below_which_heat_is_carried_cm-1": {"50%": 43, "90%": 215}, "percent_of_heat_by_frequency_cm-1": {"0 to 50": 57, "50 to 100": 20, "100 to 150": 7, "150 to 200": 5, "200 to 250": 3, "250 to 300": 1, "300 to 350": 1, "350 to 400": 2, "over 400": 4}, "percent_of_heat_by_branch": {"1": 22, "2": 28, "3": 11, "4": 4, "5": 5, "6": 1, "7 to 60": 29}, "modes_that_carry_the_most_heat": [{"branch": 2, "at": "q = (1/5, 0, −1/5)", "equivalent_wavevectors": 2, "frequency_cm-1": 24, "speed_km_per_s": 3.1, "lifetime_ps": 53, "percent_of_heat": 4.1}, {"branch": 1, "at": "q = (1/5, 0, −1/5)", "equivalent_wavevectors": 2, "frequency_cm-1": 21, "speed_km_per_s": 2.5, "lifetime_ps": 75, "percent_of_heat": 4.0}, {"branch": 2, "at": "q = (0, 1/7, 0)", "equivalent_wavevectors": 2, "frequency_cm-1": 24, "speed_km_per_s": 2.7, "lifetime_ps": 43, "percent_of_heat": 3.1}, {"branch": 2, "at": "q = (1/5, 0, 0)", "equivalent_wavevectors": 2, "frequency_cm-1": 21, "speed_km_per_s": 2.8, "lifetime_ps": 46, "percent_of_heat": 2.8}, {"branch": 3, "at": "q = (0, 1/7, 0)", "equivalent_wavevectors": 2, "frequency_cm-1": 34, "speed_km_per_s": 3.7, "lifetime_ps": 18, "percent_of_heat": 2.5}, {"branch": 2, "at": "q = (0, 0, 1/5)", "equivalent_wavevectors": 2, "frequency_cm-1": 20, "speed_km_per_s": 3.0, "lifetime_ps": 32, "percent_of_heat": 2.2}, {"branch": 2, "at": "q = (1/5, 1/7, 0)", "equivalent_wavevectors": 4, "frequency_cm-1": 28, "speed_km_per_s": 2.4, "lifetime_ps": 24, "percent_of_heat": 2.1}, {"branch": 1, "at": "q = (0, 1/7, 1/5)", "equivalent_wavevectors": 4, "frequency_cm-1": 28, "speed_km_per_s": 2.4, "lifetime_ps": 24, "percent_of_heat": 2.1}], "heat_capacity_weighted_anharmonic_linewidth_percent_of_frequency": 3.5, "cubic_forces_at_classical_thermal_displacements_percent_of_harmonic": 16, "four_phonon_percent_of_heat_carrying_phonons_scattering": 14, "tunnelling_percent_of_conductivity": 21}, "structure": {"cell": {"a": 9.582, "b": 5.634, "c": 9.891, "beta": 110.74}, "sites": [["Bi", "8f", 0.1366, 0.2163, 0.626], ["Mn", "4c", 0.25, 0.25, 0], ["Mn", "4e", 0, 0.2131, 0.25], ["O", "8f", 0.0981, 0.173, 0.0813], ["O", "8f", 0.1465, 0.4323, 0.3685], ["O", "8f", 0.147, 0.0455, 0.8358]], "relaxed_in": "r²SCAN+U (U = 1.7 eV on Mn)", "starting_structure": "a calculated one from the Materials Project"}, "ground_state": {"method": "r²SCAN+U", "program": "dft", "energy_above_hull_meV_per_atom": 23, "magnetic_order": "ferromagnetic"}, "notes_on_the_results": {"notes": ["The direction of the lowest principal value lies along b.", "The conductivity would be 16% higher without four-phonon scattering, and unchanged in the relaxation-time approximation.", "Our own correction for the longest sound waves, which phono3py's mesh samples poorly, gives 13% of the conductivity.", "The grains' walls are taken to scatter every phonon. The conductivity in grains includes 0.53 W/(m K) of tunnelling, which was calculated again with the walls' scattering added to the modes' widths. The values by axis within one grain include tunnelling.", "Tunnelling isn't calculated again for the mean values without four-phonon scattering and with one isotope of each element, but is held at 0.53 W/(m K).", "By the fitted force constants, the lowest optical mode at Γ is 45 cm⁻¹, with 76% of its kinetic energy on Bi and 15% on O (10% on O2); and the lowest mode of the waves that double the cell, at q = (0, 0, 1/2), is 37 cm⁻¹, moving the atoms mostly along b, with 73% of its kinetic energy on Bi, 14% on Mn and 13% on O. Under 40 cm⁻¹ the fit can be off by tens of cm⁻¹, and can hide a weak instability. A mode can be low because its atoms are heavy, so these shares needn't show which atom is held most loosely.", "A separate calculation of its harmonic spectrum, by frozen waves, found no imaginary mode at its own wavevectors."]}, "run_times": {"this_property": ["Drawing of randomly displaced supercells: 2 s on 4 vCPUs (AMD EPYC).", "r²SCAN+U single point, 74 runs (spin-polarised): from 60 s (60 atoms, 3×3×3 k-mesh) to 7.7 min (100 atoms, 48 k-points) on 16 vCPUs, summing to 3.0 h.", "PBEsol+U single point, 4 runs (20 atoms, spin-polarised): from 10 s (24 k-points, light settings) to 15 s (32 k-points) on 4 vCPUs (Intel Xeon), summing to 50 s.", "PBEsol+U single point, 2 runs (20 atoms, spin-polarised): 19 s (192 k-points) and 29 s (160 k-points) on 16 vCPUs (AMD EPYC).", "PBEsol+U search for the lowest filling of the orbitals, 2 runs (20 atoms, 15 k-points, spin-polarised, light settings): 12 to 13 s each on 4 vCPUs (Intel Xeon).", "PBEsol+U relaxation (20 atoms, 75 k-points, spin-polarised, 7 steps): 14 s on 16 vCPUs (AMD EPYC).", "PBEsol+U single point with band energies, 3 runs (20 atoms, 160 k-points, spin-polarised): from 13 s (bands at 47 k-points) to 38 s (bands at 73 k-points) on 16 vCPUs, summing to 86 s.", "PBEsol+U DFPT permittivity and Born charges with their ground state, 2 runs (20 atoms, spin-polarised): 7.6 min (160 k-points, 1,280-point k-mesh for the field's response in a reduced basis) and 26 min (720 k-points, 2,048-point k-mesh for the field's response in a reduced basis) on 32 vCPUs (AMD EPYC).", "phono3py and FourPhonon, phonon Boltzmann transport with three-phonon scattering and randomly sampled four-phonon processes, after a fit of force constants to given forces (20 atoms, 350 three-phonon q-points): 7.2 min on 16 vCPUs (AMD EPYC).", "Together these used 69 vCPU-hours."]}}